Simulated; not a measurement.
{"material": "amorphous Sb₃₉Ge₂₂Se₃₉", "nominal_atomic_percent": {"Ge": 22.0, "Sb": 39.0, "Se": 39.0}, "how_its_cells_were_made": "A learned potential (a NEP) cooled 6 melts of about 100 atoms (starting temperature 1200 K) at 0.7 K/ps, under 0.3 GPa, and another, PET-MAD, annealed them. VASP, in r²SCAN+rVV10 without spin, then relaxed each glass's atoms and volume at 0 K. The melts were cooled under a load, which was chosen to bring six trial glasses near their measured densities. So fast a quench leaves more disorder than a real glass has, and the composition may really crystallise or unmix.", "cell": "Number 3 of 6. One cell's values scatter about the glass's.", "atoms_in_the_cell": {"Ge": 22, "Sb": 38, "Se": 38}, "structure": {"method": "A learned potential's quench, last relaxed in r²SCAN+rVV10 by our DFT code.", "cubic_cell_side_angstrom": 14.234, "positions_angstrom": {"Ge": [[11.6, 5.58, 12.52], [13.41, 6.88, 9.68], [10.03, 4.07, 4.6], [13.83, 2.85, 9.2], [5.52, 9.42, 12.74], [9.49, 2.65, 12.32], [7.4, 1.85, 9.63], [11.61, 12.45, 11.66], [8.59, 4.72, 11.18], [10.73, 1.85, 1.9], [0.37, 8.74, 3.32], [7.13, 4.45, 7.47], [9.25, 7.03, 3.21], [6.75, 11.95, 6.57], [2.27, 8.09, 0.62], [11.15, 5.18, 8.21], [5.15, 5.0, 6.04], [0.62, 14.2, 6.71], [3.31, 12.39, 6.1], [9.3, 5.31, 6.6], [5.2, 13.09, 1.11], [3.63, 10.17, 4.85]], "Sb": [[1.71, 0.95, 0.68], [3.17, 6.45, 11.91], [6.06, 8.34, 6.64], [8.71, 10.12, 1.21], [0.94, 5.52, 0.4], [8.53, 13.83, 0.29], [12.54, 4.87, 4.11], [11.29, 13.52, 1.2], [7.65, 8.17, 11.65], [3.87, 10.63, 10.91], [13.36, 12.15, 4.02], [10.43, 6.6, 10.36], [3.1, 5.73, 7.62], [7.23, 1.66, 3.52], [8.36, 2.46, 0.72], [3.12, 13.02, 12.35], [11.71, 8.83, 5.59], [1.67, 8.94, 11.74], [10.0, 9.15, 13.02], [3.24, 2.77, 7.81], [12.09, 7.48, 3.01], [2.2, 10.9, 0.47], [9.01, 12.01, 9.03], [12.77, 10.88, 8.85], [2.06, 4.31, 3.72], [5.87, 13.92, 12.19], [4.84, 6.99, 9.6], [0.38, 2.04, 2.96], [0.99, 3.01, 13.05], [1.77, 12.47, 8.35], [4.11, 2.72, 5.05], [7.71, 5.87, 13.4], [5.5, 2.46, 13.02], [6.21, 4.42, 10.03], [12.71, 3.66, 1.53], [9.96, 1.42, 4.44], [4.34, 1.85, 1.36], [2.75, 0.46, 9.95]], "Se": [[0.7, 2.49, 7.01], [9.45, 11.61, 12.18], [2.64, 7.96, 3.01], [6.52, 11.04, 0.0], [12.28, 14.19, 13.12], [8.03, 2.22, 7.28], [1.93, 13.93, 4.74], [3.8, 4.42, 1.78], [14.12, 10.37, 1.49], [11.64, 13.24, 9.37], [11.87, 3.24, 12.36], [7.29, 13.36, 2.66], [13.01, 6.35, 7.27], [7.39, 8.11, 2.09], [12.63, 13.59, 6.17], [10.36, 9.79, 8.68], [6.58, 10.7, 8.56], [0.58, 4.78, 10.13], [10.15, 6.18, 0.13], [9.17, 0.69, 10.91], [3.24, 3.05, 11.73], [5.77, 14.23, 9.58], [3.58, 8.9, 7.07], [4.55, 7.47, 13.97], [8.32, 4.82, 3.13], [1.0, 8.48, 9.27], [5.3, 13.77, 6.19], [13.5, 6.89, 13.07], [13.17, 10.69, 11.44], [9.22, 7.66, 5.74], [0.12, 0.93, 10.48], [0.49, 10.26, 5.3], [3.56, 11.88, 2.48], [5.61, 6.76, 4.54], [11.04, 10.89, 4.0], [8.92, 12.84, 6.52], [6.32, 10.34, 4.82], [11.56, 2.82, 8.47]]}}, "density": {"method": "The volume that VASP's r²SCAN+rVV10 gave after the learned potential's quench.", "known_error": "It was about 4% under the measured density in 32 chalcogenide glasses and films.", "g_per_cm3": 5.31}, "thermal_conductivity": {"method": "Calculated by the harmonic theory of Allen and Feldman, in r²SCAN+rVV10 without spin, by our plane-wave PAW DFT code. That relaxed the cell's atoms again at its volume, to 0.003 eV/Å, and found its force constants by perturbation theory, at 300 eV and Γ. They were interpolated to 4×4×4 wavevectors. The long-ranged forces of the Born charges are left out in this cell, where the filled and empty levels at that k-point, which may be a defect's, lie within 0.5 eV, and the levels there are smeared by 0.05 eV. A mode's diffusivity sums its couplings to the others by the heat flux, and we gave that sum's delta function a Gaussian's standard deviation of 0.37 meV, which is four spacings of the lower half of the modes. The modes have Bose–Einstein statistics, and the structure is frozen at every temperature. Anharmonicity, the long free paths of sound waves, any electrons' heat and a film's interfaces are left out.", "known_error": "It usually reads low, and it failed its check on changes. For about 35 chalcogenide glasses and films at room temperature, it gave a median of about 0.75 of the measured value, and 0.6 to 1.15 for eight in ten. Most bulk selenides read about 0.7, as did Ge₂Sb₂Te₅, the best-measured film, while one laboratory's films and two Te-rich glasses mostly read high. It followed the changes among bulk Ge–Ga–Se glasses, but among like tellurides it did worse than assuming none. Other temperatures are unchecked, and many such glasses soften or crystallise below 600 K.", "at_300_k_w_per_m_k": 0.162, "along_x_y_and_z_at_300_k_w_per_m_k": [0.171, 0.162, 0.153], "by_temperature_w_per_m_k": {"100 K": 0.149, "150 K": 0.157, "200 K": 0.16, "250 K": 0.161, "300 K": 0.162, "400 K": 0.163, "500 K": 0.163, "600 K": 0.163}}, "run_times": ["r²SCAN+rVV10 relaxation, perturbation theory and Allen–Feldman sums in our DFT code (98 atoms): 846 s on 16 vCPUs (AMD EPYC)."]}